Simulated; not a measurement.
{"formula": "NaMnBO3", "space_group": "C2/c", "property": "magnetic ground state among collinear orders", "method": {"name": "r²SCAN+U (U = 1.7 eV on Mn)", "program": "dft", "known_error": "On oxides and halides with a U in our tests, it told rightly whether a magnet has a net moment or is an antiferromagnet in 158 of 184, missed measured ordered moments by 0.3 μB on average, and gave an order to 10 of 11 that really have none. Its competing phases and elements may have used any of our builds. Put on one zero, their energies agreed within 0.13 meV per atom in nine of ten, but about one magnetic run in fifty ended in another state."}, "notes": ["The moments are spins alone, and a site's is that within a sphere whose radius is about 0.4 of its atom's shortest bond.", "In our tests on oxides of divalent Mn or Ni, the gap in r²SCAN with a U was mostly too narrow, by up to 1.8 eV."], "caution": "Some of these results are doubtful; see the notes after them.", "structure": {"cell": {"a": 5.081, "b": 8.997, "c": 5.775, "beta": 101.53}, "sites": [["Na", "4e", 0, 0.3351, 0.25], ["Mn", "4a", 0, 0, 0], ["B", "4e", 0, 0.6694, 0.25], ["O", "4e", 0, 0.8228, 0.25], ["O", "8f", 0.214, 0.406, 0.6933]], "relaxed_in": "r²SCAN+U (U = 1.7 eV on Mn)", "starting_structure": "a calculated one from the Materials Project"}, "values": {"magnetic_order": "antiferromagnetic", "kind_of_order_is_decided_in_this_method": true, "net_moment_μB_per_formula_unit": 0.0, "site_moments_μB": {"Mn": [4.24, -4.24]}, "list_of_orders": [{"order": "the ground state's order (spins opposed in all of the Mn–Mn pairs at 2.91 Å, none at 5.07 Å, all at 5.16 Å and none at 5.67 Å)", "energy_meV_per_magnetic_atom": -33}, {"order": "spins opposed in all of the Mn–Mn pairs at 2.91 Å, all at 5.07 Å, half at 5.16 Å and half at 5.67 Å", "energy_meV_per_magnetic_atom": -32}, {"order": "spins opposed in all of the Mn–Mn pairs at 2.91 Å, none at 5.07 Å, none at 5.16 Å and all at 5.67 Å", "energy_meV_per_magnetic_atom": -29}, {"order": "spins opposed in half of the Mn–Mn pairs at 2.91 Å, none at 5.07 Å, all at 5.16 Å and half at 5.67 Å", "energy_meV_per_magnetic_atom": -19.7}, {"order": "parallel spins", "energy_meV_per_magnetic_atom": 0}]}, "ground_state": {"method": "r²SCAN+U", "program": "dft", "energy_above_hull_meV_per_atom": 16}, "notes_on_the_results": {"notes": ["By their coarse meshes of k-points, the list's energies can be several meV off.", "Spins are opposed in all of the Mn–Mn pairs at 2.89 Å. The spins form alternating (011) layers, 2.4 Å apart.", "This is the lowest state found from ten collinear starts. The list's distances and energies, per Mn, are from rougher runs with fewer k-points, on the structure relaxed from parallel spins. With the two compared states relaxed and with the full k-points, this state lies 35 meV per Mn below parallel spins. The list leaves out further states, from −18.7 up."]}}